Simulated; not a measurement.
{"formula": "Th3B2C3", "space_group": "P2/m", "property": "plasma frequency and Fermi velocity", "method": {"name": "r²SCAN", "program": "The DFT code and BoltzTraP2 26.3.1", "known_error": "In our tests on 28 metals, its plasma frequencies missed the measured ones by 13% in the median and were mostly too high, most of all in the magnets Fe and FeSn, at 1.7 and 2.6 times the measured."}, "notes": ["BoltzTraP2 interpolated the bands from 455 irreducible k-points. The sums over the Fermi surface are at 300 K, without spin–orbit coupling. The plasma frequency is Drude's, unscreened. All electrons are taken to have one mean free path λ, which isn't calculated. Correlations that make electrons heavier are left out."], "structure": {"cell": {"a": 3.745, "b": 3.795, "c": 9.248, "beta": 99.74}, "sites": [["Th", "1a", 0, 0, 0], ["Th", "2n", 0.3804, 0.5, 0.6983], ["B", "2m", 0.1375, 0, 0.4396], ["C", "1e", 0.5, 0.5, 0], ["C", "2m", 0.1146, 0, 0.2757]], "relaxed_in": "r²SCAN", "starting_structure": "a calculated one from the Materials Project"}, "values": {"plasma_frequency_eV": 3.45, "rms_fermi_velocity_1e5_m_per_s": 5.01, "resistivity_times_mean_free_path_1e-16_ohm_m2": 21.9, "lowest_plasma_frequency_eV": 2.16, "highest_plasma_frequency_eV": 4.2, "resistivity_times_mean_free_path_along_best_axis_1e-16_ohm_m2": 15.9, "resistivity_times_mean_free_path_along_worst_axis_1e-16_ohm_m2": 50.6}, "ground_state": {"method": "r²SCAN", "program": "dft", "energy_above_hull_meV_per_atom": 4, "magnetic_order": "none"}, "notes_on_the_results": {"notes": ["The plasma frequency is 4.20 eV along a, 3.67 along b and 2.16 normal to the ab plane, with a root mean square of 3.45. On their own k-mesh, these sums have 0.29 states per eV and atom at the Fermi level.", "The resistivity times λ is 15.9 × 10⁻¹⁶ Ω m² along a, 18.4 along b and 50.6 normal to the ab plane, with a harmonic mean of 21.9."]}, "run_times": {"this_property": ["r²SCAN single point with band energies, 3 runs (8 atoms, 336 k-points): from 8 s (bands at 167 k-points) to 13 s (bands at 320 k-points) on 16 vCPUs (AMD EPYC), summing to 32 s.", "BoltzTraP2, band interpolation and Boltzmann transport, 2 runs (8 atoms, 6 bands): 6 s (167 irreducible k-points) and 8 s (455 irreducible k-points) on 4 vCPUs (AMD EPYC).", "Together these used 9.5 vCPU-minutes."]}}